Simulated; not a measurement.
{"formula": "Ra2UPuO6", "space_group": "Fm-3m", "property": "refractive index and optical absorption", "method": {"name": "r²SCAN+U by independent particles, moved to HSE06's gap, without excitons, local fields, phonons or spin–orbit coupling", "program": "dft", "known_error": "In our test on PbTe, whose gap spin–orbit coupling nearly closes, this method falsely made it a solar cell of 28% efficiency."}, "notes": ["Spin–orbit coupling, which is left out, splits a partly filled f shell, and may change the gap and this spectrum markedly.", "The onsets share the error of HSE06's gap. We have no test on such magnets, and in our tests on four magnetic dioxides of actinides HSE06 missed the measured gap by 0.3 eV on average.", "The remaining notes are on the crystal's structure and ground state.", "Nearly all the compounds of Ra from which the hull is built are copies of like elements' compounds, so a missing competing phase is likelier than usual.", "A partly filled 5f shell has several states in r²SCAN, and a calculation can end in one that is up to 0.1 eV per atom above the lowest, with another gap and another ranking of the magnetic orders.", "The ground state's moments on uranium and plutonium are the spins alone, without the orbital moments that spin–orbit coupling brings. The real moments on uranium and plutonium, and their order, may be quite different, or they may vanish.", "r²SCAN puts the filled 5f levels of plutonium too high and the empty ones too low, so the real gap may be much wider than r²SCAN's, as it was by 1.5 to 2 eV in our tests of three dioxides.", "The ground state's two gaps alone don't show whether spin–orbit coupling has inverted the bands.", "With spin–orbit coupling a gap in r²SCAN+U is usually too narrow, unless the bands are inverted, so it needn't be nearer the real one than the gap without.", "r²SCAN+U can choose the wrong magnetic order, or give one to a crystal that really has none."], "caution": "Some of these results are doubtful; see the notes after them.", "values": {"refractive_index_at_long_wavelengths": 2.13, "electronic_permittivity": 4.53, "refractive_index_at_589_nm": 2.26, "abbe_number": null, "onset_of_direct_absorption_at_1_per_μm_eV": 2.69, "onset_above_band_gap_eV": 0.36, "onset_of_direct_absorption_at_10_per_μm_eV": 2.94, "direct_absorption_at_589_nm_per_μm": 0, "efficiency_of_an_ideal_solar_cell_0.5_μm_thick_by_direct_absorption_percent": 7.8}, "structure": {"cell": {"a": 8.945}, "sites": [["Ra", "8c", 0.25, 0.25, 0.25], ["U", "4a", 0, 0, 0], ["Pu", "4b", 0.5, 0.5, 0.5], ["O", "24e", 0.2415, 0, 0]], "relaxed_in": "r²SCAN+U (U = 1 eV on uranium)", "starting_structure": "a guess, made by putting other elements into another crystal's structure, with its cell estimated from like compounds, by learned potentials and a fit to DFT's volumes"}, "ground_state": {"method": "r²SCAN+U", "program": "dft", "energy_above_hull_meV_per_atom": 0, "magnetic_order": "ferromagnetic", "kind_of_order_is_decided_in_this_method": false}, "notes_on_the_results": {"notes": ["Spin–orbit coupling takes much of r²SCAN+U's gap, so this spectrum, which lacks it, may be far from the real one.", "Every transition is moved up by 1.73 eV, which makes the least direct gap 2.50 eV, as in HSE06. The band gap in HSE06 is 2.33 eV, and without phonons nothing is absorbed between the two.", "The transition across r²SCAN+U's least direct gap, at Γ, is forbidden or nearly so: its Kane energy 2|p|²/m is under 0.01 eV. No transition at that point up to 3.0 eV higher has a mean Kane energy of 1 eV.", "Some polarisation reaches 1 per μm at 2.68 eV, and at 2.78 eV all of them do, a spread of 0.09 eV.", "Up to 9 eV, the mean ε₂, smoothed by 0.1 eV, has a peak of 5.0 at 3.3 eV.", "The mean index rises by 0.1841 from 656 to 486 nm, for an Abbe number of 6.9, which doesn't count, since the crystal absorbs at or near those wavelengths.", "Sunlight (AM1.5G) offers 8.5 mA/cm² above the band gap of 2.33 eV, of which a film 500 nm thick on a mirror, with no reflection at its front, absorbs 4.2 by direct transitions. With only the radiative loss of a perfect absorber with that gap, a film's efficiency would be 7.8%. That is as uncertain as the absorption near the edge.", "The shift exceeds the gap that it corrects, so the strength of the absorption near the edge is uncertain. Where that absorption is strong, the index is uncertain too, even at long wavelengths. In a magnet one shift for all transitions is crude, and those within an ion's own shell, which colour many such crystals, are missing. Its magnetic order, with its orbitals, has less symmetry than the given structure, and so adds to any difference between polarisations. Domains, or warmth, would average that part out. With uranium and Pu, spin–orbit coupling could lower the edge by anything from almost nothing to about 1.2 eV, and no value from this spectrum is corrected for that. If p, d or f levels of uranium and Pu form a band edge, spin–orbit coupling mixes them, which can brighten a weak or forbidden transition, though not one that parity forbids, and can shrink the spread between polarisations. r²SCAN+U misplaces the f levels of uranium and Pu, so the transitions from or to them are unreliable.", "The order of its spins splits polarisations that the given structure makes alike, so the spread of the onsets is unsure, and the birefringence may owe something to that order.", "The remaining notes are on the crystal's structure and ground state.", "The magnetic order is undecided, since the lowest states are too close to rank with confidence.", "The gap depends on the order: in r²SCAN+U and on the same k-points, another state, with opposed spins and no net moment, has a gap that is 0.28 eV wider.", "In its magnetic order, a distortion strains the crystal by up to 0.3% and shifts atoms by up to 0.01 Å, which is averaged out in the structure that is given."]}, "run_times": {"this_property": ["HSE06 single point with band energies, 2 runs (10 atoms, 75 k-points, bands at 5 k-points, spin-polarised): 5.8 to 7.3 min each on 32 vCPUs (Intel Xeon).", "PBEsol+U single point, 2 runs (10 atoms, 16 k-points, spin-polarised): 22 to 30 s each on 4 vCPUs (Intel Xeon).", "PBEsol+U search for the lowest filling of the orbitals (10 atoms, 16 k-points, spin-polarised, light settings): 2.9 min on 4 vCPUs (Intel Xeon).", "r²SCAN+U single point with independent-particle optics, 2 runs (10 atoms, 6×6×6 k-mesh, spin-polarised): 2.3 min (1 k-point for the optics, 49 empty bands) and 24 min (70 empty bands, k·p interpolation between the k-points) on 4 vCPUs (Intel Xeon).", "Together these used 9.1 vCPU-hours."]}}